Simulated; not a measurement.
{"formula": "LaAg9Zn3", "space_group": "C2/m", "property": "Bader charges", "method": {"name": "r²SCAN, with Bader's analysis of the density", "program": "our DFT code", "known_error": "In our tests on over 100 crystals, our DFT code's and VASP's mean charges of an element differed by 0.01 e in the median, and by about 0.3 e at most, in perchlorates, where our DFT code's match a calculation with all the electrons."}, "notes": ["Sites are numbered by element in the order of the structure's list, and are given only where an element's atoms differ by 0.05 e or more.", "A Bader charge is not an oxidation state: in a salt it's usually smaller, and in an alloy it also counts how the atoms share the space.", "Our own script averages the atoms' charges, and gives any maximum of the density on a bond between two like atoms of a non-metal or metalloid to those atoms.", "Electrons between the atoms, as in an electride, count as an atom's unless the density has a maximum there."], "values": {"mean_charges_e": {"La": 1.61, "Ag": -0.23, "Zn": 0.17}, "charges_of_unlike_sites_e": {"Ag1": -0.24, "Ag2": -0.3, "Ag3": -0.16, "Zn1": 0.21, "Zn2": 0.15}, "mean_basin_volumes_Å3": {"La": 22.4, "Ag": 19.0, "Zn": 14.1}}, "structure": {"cell": {"a": 5.257, "b": 13.447, "c": 7.057, "beta": 109.37}, "sites": [["La", "2a", 0, 0, 0], ["Ag", "2c", 0, 0, 0.5], ["Ag", "8j", 0.0932, 0.3891, 0.2175], ["Ag", "8j", 0.1559, 0.1789, 0.3459], ["Zn", "2d", 0, 0.5, 0.5], ["Zn", "4e", 0.25, 0.25, 0]], "relaxed_in": "r²SCAN", "starting_structure": "a calculated one from the Alexandria database"}, "ground_state": {"method": "r²SCAN", "program": "our DFT code", "energy_above_hull_meV_per_atom": 3, "magnetic_order": "none"}, "run_times": {"this_property": ["Our DFT code, r²SCAN single point with Bader charges (13 atoms, 420 k-points): 45 s on 16 vCPUs (Intel Xeon)."]}}